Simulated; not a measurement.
{"formula": "CaEu2V2O8", "space_group": "R-3m", "property": "Mössbauer parameters", "of": {"nucleus": "151Eu"}, "method": {"name": "r²SCAN", "program": "dft", "known_error": "In our tests its isomer shifts missed 26 measured ones by 1.3 mm/s on average, of a range of 14."}, "notes": ["The parameters are for atoms at rest. Velocities are for the γ ray of 21.54 keV. The coupling is eQVzz, for the ground level's tabulated quadrupole moment Q of +903 mb (Stone, IAEA, INDC(NDS)-0833, 2021).", "The isomer shift is against EuF₃, from the density at the nucleus by a straight line that is fitted to the measured shifts of 26 sites. It spreads the shifts of Eu(II) about half as widely again as they are measured. For Eu(III) it has held only in oxides and a fluoride. Beside Cl and Br, r²SCAN left that ion partly divalent, and its shift 4 mm/s too low. We haven't compared this nucleus's calculated couplings with measured ones.", "Spin–orbit coupling is left out, which can move the gradients at and beside Eu. In our tests it moved some heavy elements' by next to nothing, and Bi's in Bi₂Se₃ by over half.", "The gradients are those of the magnetic state, whose order, uneven filling of the orbitals or slight distortion can give a site a gradient or an asymmetry that the structure's symmetry forbids.", "The remaining notes are on the crystal's structure and ground state.", "r²SCAN can make the volume of a compound of divalent Eu 5% too small.", "r²SCAN puts europium's filled 4f states too high, so the real gap may be much wider than r²SCAN's.", "r²SCAN can choose the wrong magnetic order, or give one to a crystal that really has none."], "structure": {"cell": {"a": 5.568, "c": 19.494}, "sites": [["Ca", "3a", 0, 0, 0], ["Eu", "6c", 0, 0, 0.1991], ["V", "6c", 0, 0, 0.4039], ["O", "6c", 0, 0, 0.3175], ["O", "18h", 0.1643, 0.8357, 0.0997]], "relaxed_in": "r²SCAN", "starting_structure": "a calculated one from the Open Quantum Materials Database"}, "values": {"sites": {"Eu": {"isomer_shift_mm_per_s": -11.3, "quadrupole_coupling_mm_per_s": -38.15, "Vzz_1e21_V_per_m2": -30.4, "asymmetry": 0, "Vzz_axis": "along c (towards a neighbouring O)"}}}, "ground_state": {"method": "r²SCAN", "program": "dft", "energy_above_hull_meV_per_atom": 26, "magnetic_order": "ferromagnetic"}, "notes_on_the_results": {"notes": ["No hyperfine field is given, since in our tests at Eu and Gd its contact part was 3 to 8 times the whole measured field."]}, "run_times": {"this_property": ["r²SCAN single point with electric field gradients (13 atoms, 242 k-points, spin-polarised): 77 s on 4 vCPUs (Intel Xeon)."]}}